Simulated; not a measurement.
{"reaction": "B(CH2Ph)Cl2 → BCl2 + CH2Ph", "what": "Loss of CH2Ph from (benzyl)dichloroborane as a radical, in the gas", "ligands": {"CH2Ph": "benzyl"}, "about": "Each species is calculated as one uncharged molecule in vacuum, in its lowest form found, whatever its form in a real solid, liquid or vapour. Molecules are chosen to fill series, and some have never been made.", "series": ["Loss of CH2Ph from M(CH2Ph)Cl2 as a radical, in the gas", "Loss of X from BCl2X as a radical, in the gas"], "method": {"program": "The DFT code, in Gaussian basis sets, with all electrons and scalar relativity (X2C).", "structures": "Shapes, conformers and spins were searched with the learned potential OrbMol-v2. The lowest few of each spin were then relaxed in PBE0-D3(BJ), which also gave the harmonic vibrations. That used x2c-TZVPPall on C and H, and the energies' basis on other atoms.", "energies": "Single points on those structures, each with a search for lower electronic states, in x2c-TZVPPall (quadruple zeta from K on) with added diffuse functions, and with no counterpoise correction. Open shells are unrestricted, and so is a singlet where that lowers it. Each species has the spin that is lowest in ωB97M-V, which is the main method. ωB97M(2) is a double hybrid.", "CCSD(T)": "On restricted Hartree–Fock orbitals, in x2c-TZVPPall, plus MP2's change on going to x2c-QZVPPall with added diffuse functions. Hf to Hg instead have cc-pwCVTZ-PP and cc-pwCVQZ-PP, with core potentials. The valence is correlated, with any shells just under it, and the rest is frozen. It isn't extrapolated to a complete basis.", "thermal_terms": "An ideal gas at 1 bar, of rigid rotors with PBE0-D3(BJ)'s unscaled harmonic vibrations. The entropy of modes under about 100 cm⁻¹ is damped by Grimme's formula. Only one conformer counts, so entropies and free energies of floppy molecules are rough. All the methods share these terms, and the spin–orbit shift.", "charges_and_bond_orders": "Intrinsic charges and spin populations come from the DFT code's own form of intrinsic atomic orbitals, and bond orders are Wiberg–Mayer indices in similar orbitals.", "spin_orbit_coupling": "Only degenerate radicals' first-order lowering is counted, from their PBE0 orbitals, or for a free atom from the DFT code's built-in PBE atom."}, "check_against_measurements": "This reaction counts as unchecked, as the check had too few cases like it. On 36 measured main-group bond enthalpies (nearly all to H, halogens or alkyls, and none of them to Ga or In), ωB97M-V is off by a mean of 10 kJ/mol (3.1%), and passes the marks that were set beforehand.", "check_of_the_search": "Of 139 random reactions that were searched again, with 2.5 times the effort and other random starts, 0 of 263 species and 2 of 32 saddles came out over 4 kJ/mol lower. The largest fall in a barrier was 41 kJ/mol (13%). The reaction enthalpies moved by a mean of 0.1 kJ/mol (0.04%). That leaves out 1 whose repeat hadn't ended.", "products_less_reactants": {"enthalpy_at_298_K_kJ_per_mol": {"ωB97M-V": 392.4, "PBE0-D3(BJ)": 369.7, "r²SCAN-D4": 345.2, "ωB97M(2)": 392.9, "CCSD(T)": 382.6}, "agreement": "The 5 values agree on its sign. They span 48 kJ/mol, or 12% of ωB97M-V's.", "its_parts_kJ_per_mol": {"ωB97M-V electronic energy": 407.1, "spin–orbit shift": 0.0, "PBE0-D3(BJ) zero-point energy": -16.6, "heating to 298 K": 1.8}, "PBE0-D3(BJ)_entropy_at_298_K_J_per_mol_K": 181, "ωB97M-V_Gibbs_energy_at_1_bar_kJ_per_mol": {"298 K": 338, "500 K": 299, "700 K": 259}, "D3(BJ)_dispersion's_part_of_PBE0's_value_kJ_per_mol": 13.5}, "the_broken_bond_in_PBE0-D3(BJ)": {"ligand": "CH2Ph", "distances_Å": {"B–C": 1.563}, "bond_order": 0.98, "relaxed_force_constant_N_per_m": 372, "ligand's_intrinsic_charge_e": -0.1, "ligand's_Bader_charge_e": -0.6, "electronic_energy_to_part_the_unrelaxed_fragments_kJ_per_mol": 446, "their_relaxation_afterwards_kJ_per_mol": {"the rest": -5, "the ligand": -56}}, "ceilings_on_the_rate": {"method": "A rough ceiling, as no path was searched: the equilibrium constant, times the rate at which the two products would rejoin if every collision of hard spheres 5 Å across did so, and at most kT/h. A barrier to rejoining, a change of spin or the need to line up makes the real rate lower, perhaps by powers of ten. It's the forward rate alone, in the high-pressure limit, so a small molecule at a reactor's pressure can be far slower, and a surface far faster. The rates aren't checked against measurements, and an error of 10 kJ/mol changes one 8-fold at 300 °C. The methods share their entropies, whose error can be tenfold too, and isn't in the spread.", "200 °C": {"log10_of_the_rate_per_s": {"ωB97M-V": -23.8, "PBE0-D3(BJ)": -21.3, "r²SCAN-D4": -18.6, "ωB97M(2)": -23.9, "CCSD(T)": -22.7}, "spread_across_methods_in_powers_of_ten": 5.3, "in_ωB97M-V": {"set_by": "the products' parting", "ΔH_kJ_per_mol": 392, "log10_of_the_prefactor_of_exp(−ΔH/RT)_per_s": 19.5}}, "300 °C": {"log10_of_the_rate_per_s": {"ωB97M-V": -16.2, "PBE0-D3(BJ)": -14.1, "r²SCAN-D4": -11.9, "ωB97M(2)": -16.2, "CCSD(T)": -15.3}, "spread_across_methods_in_powers_of_ten": 4.4, "in_ωB97M-V": {"set_by": "the products' parting", "ΔH_kJ_per_mol": 391, "log10_of_the_prefactor_of_exp(−ΔH/RT)_per_s": 19.5}}, "400 °C": {"log10_of_the_rate_per_s": {"ωB97M-V": -10.8, "PBE0-D3(BJ)": -9.1, "r²SCAN-D4": -7.2, "ωB97M(2)": -10.9, "CCSD(T)": -10.1}, "spread_across_methods_in_powers_of_ten": 3.7, "in_ωB97M-V": {"set_by": "the products' parting", "ΔH_kJ_per_mol": 391, "log10_of_the_prefactor_of_exp(−ΔH/RT)_per_s": 19.5}}}, "species": [{"species": "B(CH2Ph)Cl2", "name": "(benzyl)dichloroborane", "formula": "C7H7BCl2", "spin": "singlet", "starts_relaxed": {"by the learned potential": 32, "by DFT, until clearly higher": 3}, "in_PBE0-D3(BJ)": {"bonds_to_the_centre": [{"ligand": "CH2Ph", "count": 1, "distances_Å": {"B–C": 1.563}, "bond_order": 0.98, "relaxed_force_constant_N_per_m": 372, "ligand's_intrinsic_charge_e": -0.1}, {"ligand": "Cl", "count": 2, "distances_Å": {"B–Cl": 1.749}, "bond_order": 1.21, "relaxed_force_constant_N_per_m": 340, "ligand's_intrinsic_charge_e": -0.07}], "angles_degrees": {"C–B–Cl": [121], "Cl–B–Cl": [118]}, "centre's_charge_e": {"intrinsic": 0.24, "Bader": 2.02}, "dipole_moment_D": 1.34, "highest_filled_level_eV": -7.14, "orbital_gap_eV": 5.65, "zero_point_energy_kJ_per_mol": 330.6, "entropy_at_298_K_J_per_mol_K": 403, "strongest_harmonic_infrared_bands_[cm⁻¹,km/mol]": [[612, 57], [795, 67], [981, 156], [1087, 103], [1239, 116]], "atoms_Å": "B 0.000 0.000 0.000; C 1.046 -0.417 3.070; C 0.892 -1.201 4.202; C 0.989 -2.581 4.113; C 1.242 -3.171 2.884; C 1.395 -2.386 1.752; C 1.306 -1.000 1.833; C 1.439 -0.146 0.592; H 0.966 0.662 3.145; H 0.696 -0.730 5.158; H 0.871 -3.194 4.998; H 1.321 -4.249 2.804; H 1.589 -2.853 0.793; H 1.850 0.830 0.852; H 2.104 -0.629 -0.124; Cl -1.054 1.299 0.512; Cl -0.629 -1.170 -1.138"}}, {"species": "BCl2", "name": "boron dichloride", "formula": "BCl2", "spin": "doublet", "⟨S²⟩_in_ωB97M-V": 0.752, "starts_relaxed": {"by the learned potential": 8, "by DFT, until clearly higher": 3}, "in_PBE0-D3(BJ)": {"bonds_to_the_centre": [{"ligand": "Cl", "count": 2, "distances_Å": {"B–Cl": 1.719}, "bond_order": 1.35, "relaxed_force_constant_N_per_m": 373, "ligand's_intrinsic_charge_e": -0.01}], "angles_degrees": {"Cl–B–Cl": [125]}, "centre's_charge_e": {"intrinsic": 0.02, "Bader": 1.42}, "centre's_intrinsic_spin_population": 0.88, "dipole_moment_D": 0.28, "highest_filled_level_eV": -6.45, "orbital_gap_eV": 4.4, "zero_point_energy_kJ_per_mol": 11.9, "entropy_at_298_K_J_per_mol_K": 270, "strongest_harmonic_infrared_bands_[cm⁻¹,km/mol]": [[282, 1], [703, 19], [1008, 388]], "atoms_Å": "B 0.000 0.000 0.000; Cl -1.614 -0.338 0.486; Cl 0.955 -0.980 -1.041"}}, {"species": "CH2Ph", "name": "benzyl radical", "formula": "C7H7", "smiles": "[CH2]c1ccccc1", "spin": "doublet", "⟨S²⟩_in_ωB97M-V": 0.791}], "run_times": ["search over shapes, conformers and spins, with the learned potential OrbMol-v2, 3 runs (3 to 17 atoms): 9 to 129 s each on 4 vCPUs (AMD EPYC, Intel Xeon).", "PBE0-D3(BJ) relaxations and vibrations, in the DFT code (17 atoms): 186 s on 8 vCPUs (AMD EPYC).", "single points in four functionals, with PBE0's charges and bond orders, in the DFT code (17 atoms): 106 s on 8 vCPUs (AMD EPYC).", "PBE0-D3(BJ) relaxations and vibrations, in the DFT code, 2 runs (3 to 14 atoms): 58 to 91 s each on 4 vCPUs (AMD EPYC, Intel Xeon).", "single points in four functionals, with PBE0's charges and bond orders, in the DFT code, 2 runs (3 to 14 atoms): 13 to 86 s each on 4 vCPUs (AMD EPYC).", "CCSD(T) in a triple-zeta basis, and MP2 in a quadruple-zeta one, in the DFT code, 2 runs (14 to 17 atoms): 287 to 594 s each on 16 vCPUs (AMD EPYC).", "CCSD(T) in a triple-zeta basis, and MP2 in a quadruple-zeta one, in the DFT code (3 atoms): 8 s on 4 vCPUs (AMD EPYC).", "PBE0-D3(BJ) single points of the two unrelaxed fragments, in the DFT code (3 atoms): 7 s on 4 vCPUs (AMD EPYC)."]}